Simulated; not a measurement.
{"formula": "SrCeP2", "space_group": "R-3m", "property": "refractive index and optical absorption", "method": {"name": "r²SCAN+rVV10 by independent particles, moved to HSE06's gap, without excitons, local fields, phonons or spin–orbit coupling", "program": "dft", "known_error": "In our tests on 54 crystals with direct gaps over 1.2 eV, it missed the refractive index measured below the gap by 3% on average, while Abbe numbers were about a quarter too high, and absorption near the edge was often only half the measured."}, "notes": ["r²SCAN+rVV10 misplaces the f levels of Ce, so the transitions from or to them are unreliable.", "The onsets share the error of HSE06's gap. In our three tests on gaps that end in an empty f level, HSE06 without spin–orbit coupling lay 0 to 1.1 eV above the measured optical gap.", "The remaining notes are on the crystal's structure and ground state.", "r²SCAN leaves the 4f electron of trivalent Ce at the Fermi level, which can make an insulator a metal. A partly filled 4f shell has several states in r²SCAN, and a calculation can end in one that is up to 0.1 eV per atom above the lowest."], "caution": "Some of these results are doubtful; see the notes after them.", "values": {"refractive_index_at_long_wavelengths": 3.4, "electronic_permittivity": 11.6, "refractive_index_at_589_nm": 3.92, "refractive_index_at_589_nm_by_polarisation": {"across c": 4.21, "along c": 3.27}, "birefringence_at_long_wavelengths": 0.39, "birefringence_at_589_nm": 0.941, "abbe_number": null, "onset_of_direct_absorption_at_1_per_μm_eV": 1.56, "onset_above_band_gap_eV": 0.38, "onset_of_direct_absorption_at_10_per_μm_eV": 1.66, "direct_absorption_at_589_nm_per_μm": 43, "efficiency_of_an_ideal_solar_cell_0.5_μm_thick_by_direct_absorption_percent": 22.3}, "structure": {"cell": {"a": 4.206, "c": 20.731}, "sites": [["Sr", "3a", 0, 0, 0], ["Ce", "3b", 0, 0, 0.5], ["P", "6c", 0, 0, 0.2394]], "relaxed_in": "r²SCAN+rVV10", "starting_structure": "a calculated one from the Alexandria database"}, "ground_state": {"method": "r²SCAN+rVV10", "program": "dft", "energy_above_hull_meV_per_atom": 0, "magnetic_order": "none"}, "notes_on_the_results": {"notes": ["Every transition is moved up by 0.56 eV, which makes the least direct gap 1.45 eV, as in HSE06. The band gap in HSE06 is 1.19 eV, and without phonons nothing is absorbed between the two.", "The transition across r²SCAN+rVV10's least direct gap, at Γ, is forbidden or nearly so: its Kane energy 2|p|²/m is under 0.01 eV. The first transition at that point whose mean Kane energy is 1 eV or more lies 1.82 eV higher.", "Up to 8 eV, the mean ε₂, smoothed by 0.1 eV, has peaks of 16 at 2.0 eV, 8.7 at 3.5 eV and 9.8 at 6.4 eV.", "Light of 589 nm lies above the direct gap, so the index there is the real part of a complex one, which we haven't tested and which can change fast with the wavelength. The mean index doesn't rise from 656 nm to 486, where it is 4.65 and 3.26, so it has no Abbe number.", "Sunlight (AM1.5G) offers 40.7 mA/cm² above the band gap of 1.19 eV, of which a film 500 nm thick on a mirror, with no reflection at its front, absorbs 27.4 by direct transitions. With only the radiative loss of a perfect absorber with that gap, a film's efficiency would be 22.3%.", "Spin–orbit coupling, which is left out, narrows the band gap by 0.07 eV, and may move the onsets by as much.", "The remaining notes are on the crystal's structure and ground state.", "At its size, the gap in r²SCAN+rVV10 is typically 20 to 40% too narrow, by our tests, and can be under half the real one.", "Its Ce comes out tetravalent, with no moment, which is doubtful in a compound without N, O, F or Cl: in our tests Ce was trivalent in all 30 such compounds that had a gap and a measured structure, though most of their formulas ask for that. So the real crystal, if it exists, may have moments on Ce, and then a narrower gap or none, whatever the method's usual error."]}, "run_times": {"this_property": ["HSE06 single point with band energies (4 atoms, 196 k-points, bands at 4 k-points): 45 s on 16 vCPUs (AMD EPYC).", "r²SCAN+rVV10 single point with independent-particle optics (4 atoms, 338 k-points, 169-point k-mesh for the optics, 53 bands, k·p interpolation between the k-points): 25 s on 4 vCPUs (Intel Xeon).", "r²SCAN+rVV10 single point with independent-particle optics (4 atoms, 338 k-points, 1 k-point for the optics, 24 empty bands): 18 s on 4 vCPUs (Intel Xeon).", "Together these used 15 vCPU-minutes."]}}